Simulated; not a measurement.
{"material": "amorphous Y₀.₇B₀.₃O₁.₅ on 4H-SiC", "family": "amorphous insulators on GaN and silicon carbide", "design": {"channel": "4H-SiC", "host": "Y", "guest": "B", "share": 0.3, "nitrogen": 0}, "what": "one periodic stack of amorphous Y₀.₇B₀.₃O₁.₅ and 4H-SiC(0001), with two interfaces", "formula": "Y28B12C120H24O72Si120", "method": "Quenched from the melt with the learned potential PET-MAD, and partly relaxed in r²SCAN with the channel's inner planes held. The barriers use this stack's line-up, HSE06 edges for the channel, and dielectric-dependent PBE0 edges for the vibrating glass. The channel is two mirrored halves, whose backs are capped with hydrogen and face each other across a gap.", "check_against_measurements": {"summary": "Barriers for holes were compared with 18 photoemission values from three groups, mostly of simple oxides on GaN. A change of insulator within one group's values was 0.63 eV off, against 1.03 eV for predicting no change, but among the metal oxides alone it was hardly better than predicting no change. Barriers for electrons failed the same check (1.6 eV off, no better than no change), and oxynitrides, the interface's own dipole and the other properties are unchecked.", "properties": {"barrier for holes": {"bar": "missed, with an error in a change of 0.63 eV, where 0.5 was allowed and predicting no change gives 1.03", "least_change_taken_as_resolved": "0.65 eV"}}, "failed": {"barrier for electrons": "an error in a change of 1.63 eV, against a bar of 0.50 and 1.60 for predicting no change"}}, "known_limit": "Against 12 measured cases on GaN and SiC, ten of this method's conduction edges were within about 0.8 eV, as often high as low. MgO's was about 3 eV too low, and that of an oxide of Al and Ti 1.5 eV too high. So a change in the barrier for electrons between insulators was no better than predicting none.", "caveats": ["By our own rule, a cell is partly crystallised if its cations' strongest Bragg peak is over half a perfect crystal's. Glassy ones have 0.15 to 0.4 of it, and some lie between.", "The hybrid's gaps of these glasses can miss those of real films by about 2 eV either way. Silica's is 9.9 eV against a measured 8.9 (Afanas'ev and Stesmans, 2000), and MgO's barriers on GaN are 2.3 eV for holes and 0.1 for electrons, against a measured 1.2 and 2.8 (Supardan and colleagues, 2019)."], "quench_ps": 14.1, "partly_crystallised": false, "strongest_bragg_peak_of_the_cations": 0.27, "barriers_ev": {"electrons": 0.839, "holes": 2.516}, "r2scan_gap_at_one_k_point_ev": 3.044, "largest_force_left_ev_angstrom": 0.087, "structure_from_learned_potential": {"lattice_angstrom": [[9.228, 5.328, 0.0], [-9.228, 5.328, 0.0], [0.0, 0.0, 44.502]], "sites_fractional": [["Si", 0.9992, 0.4942, 0.6163], ["Si", 0.1652, 0.8322, 0.6181], ["Si", 0.9978, 0.0014, 0.6175], ["Si", 0.1621, 0.333, 0.6152], ["Si", 0.333, 0.6677, 0.6187], ["Si", 0.3342, 0.1691, 0.6168], ["Si", 0.5027, 0.5031, 0.6125], ["Si", 0.6655, 0.8297, 0.6154], ["Si", 0.5051, 0.0042, 0.6185], ["Si", 0.671, 0.3386, 0.615], ["Si", 0.8273, 0.6682, 0.6153], ["Si", 0.8358, 0.1704, 0.6131], ["C", 0.1661, 0.6656, 0.6036], ["C", 0.3339, 0.9999, 0.6037], ["C", 0.1658, 0.1673, 0.6025], ["C", 0.3315, 0.5005, 0.6025], ["C", 0.4992, 0.8337, 0.6035], ["C", 0.5005, 0.3339, 0.6013], ["C", 0.6667, 0.6685, 0.5992], ["C", 0.8311, 0.9989, 0.602], ["C", 0.6673, 0.1687, 0.6014], ["C", 0.8379, 0.5055, 0.6019], ["C", 0.999, 0.8342, 0.6031], ["C", 0.0009, 0.3346, 0.5995], ["Si", 0.1667, 0.6666, 0.5602], ["Si", 0.3334, 0.9997, 0.5603], ["Si", 0.1664, 0.1665, 0.5597], ["Si", 0.3325, 0.5003, 0.5594], ["Si", 0.4994, 0.8334, 0.5601], ["Si", 0.4997, 0.3328, 0.559], ["Si", 0.6671, 0.6673, 0.558], ["Si", 0.8328, 0.9993, 0.5593], ["Si", 0.6661, 0.1665, 0.5592], ["Si", 0.8347, 0.5013, 0.5593], ["Si", 0.0001, 0.8336, 0.56], ["Si", 0.0003, 0.3339, 0.5582], ["C", 0.1667, 0.5, 0.5452], ["C", 0.3333, 0.8333, 0.5452], ["C", 0.1667, 1.0, 0.5452], ["C", 0.3333, 0.3333, 0.5452], ["C", 0.5, 0.6667, 0.5452], ["C", 0.5, 0.1667, 0.5452], ["C", 0.6667, 0.5, 0.5452], ["C", 0.8333, 0.8333, 0.5452], ["C", 0.6667, 1.0, 0.5452], ["C", 0.8333, 0.3333, 0.5452], ["C", 0.0, 0.6667, 0.5452], ["C", 0.0, 0.1667, 0.5452], ["Si", 0.1667, 0.5, 0.5026], ["Si", 0.3333, 0.8333, 0.5026], ["Si", 0.1667, 1.0, 0.5026], ["Si", 0.3333, 0.3333, 0.5026], ["Si", 0.5, 0.6667, 0.5026], ["Si", 0.5, 0.1667, 0.5026], ["Si", 0.6667, 0.5, 0.5026], ["Si", 0.8333, 0.8333, 0.5026], ["Si", 0.6667, 1.0, 0.5026], ["Si", 0.8333, 0.3333, 0.5026], ["Si", 0.0, 0.6667, 0.5026], ["Si", 0.0, 0.1667, 0.5026], ["C", 0.1667, 0.6667, 0.4885], ["C", 0.3333, 0.0, 0.4885], ["C", 0.1667, 0.1667, 0.4885], ["C", 0.3333, 0.5, 0.4885], ["C", 0.5, 0.8333, 0.4885], ["C", 0.5, 0.3333, 0.4885], ["C", 0.6667, 0.6667, 0.4885], ["C", 0.8333, 0.0, 0.4885], ["C", 0.6667, 0.1667, 0.4885], ["C", 0.8333, 0.5, 0.4885], ["C", 0.0, 0.8333, 0.4885], ["C", 0.0, 0.3333, 0.4885], ["Si", 0.1667, 0.6667, 0.4461], ["Si", 0.3333, 0.0, 0.4461], ["Si", 0.1667, 0.1667, 0.4461], ["Si", 0.3333, 0.5, 0.4461], ["Si", 0.5, 0.8333, 0.4461], ["Si", 0.5, 0.3333, 0.4461], ["Si", 0.6667, 0.6667, 0.4461], ["Si", 0.8333, 0.0, 0.4461], ["Si", 0.6667, 0.1667, 0.4461], ["Si", 0.8333, 0.5, 0.4461], ["Si", 0.0, 0.8333, 0.4461], ["Si", 0.0, 0.3333, 0.4461], ["C", 1.0, 0.5, 0.432], ["C", 0.1667, 0.8333, 0.432], ["C", 0.0, 0.0, 0.432], ["C", 0.1667, 0.3333, 0.432], ["C", 0.3333, 0.6667, 0.432], ["C", 0.3333, 0.1667, 0.432], ["C", 0.5, 0.5, 0.432], ["C", 0.6667, 0.8333, 0.432], ["C", 0.5, 1.0, 0.432], ["C", 0.6667, 0.3333, 0.432], ["C", 0.8333, 0.6667, 0.432], ["C", 0.8333, 0.1667, 0.432], ["Si", 1.0, 0.5, 0.3895], ["Si", 0.1667, 0.8333, 0.3895], ["Si", 0.0, 0.0, 0.3895], ["Si", 0.1667, 0.3333, 0.3895], ["Si", 0.3333, 0.6667, 0.3895], ["Si", 0.3333, 0.1667, 0.3895], ["Si", 0.5, 0.5, 0.3895], ["Si", 0.6667, 0.8333, 0.3895], ["Si", 0.5, 1.0, 0.3895], ["Si", 0.6667, 0.3333, 0.3895], ["Si", 0.8333, 0.6667, 0.3895], ["Si", 0.8333, 0.1667, 0.3895], ["C", 0.1667, 0.6667, 0.3753], ["C", 0.3333, 0.0, 0.3753], ["C", 0.1667, 0.1667, 0.3753], ["C", 0.3333, 0.5, 0.3753], ["C", 0.5, 0.8333, 0.3753], ["C", 0.5, 0.3333, 0.3753], ["C", 0.6667, 0.6667, 0.3753], ["C", 0.8333, 0.0, 0.3753], ["C", 0.6667, 0.1667, 0.3753], ["C", 0.8333, 0.5, 0.3753], ["C", 0.0, 0.8333, 0.3753], ["C", 0.0, 0.3333, 0.3753], ["H", 0.1667, 0.6667, 0.3513], ["H", 0.3333, 0.0, 0.3513], ["H", 0.1667, 0.1667, 0.3513], ["H", 0.3333, 0.5, 0.3513], ["H", 0.5, 0.8333, 0.3513], ["H", 0.5, 0.3333, 0.3513], ["H", 0.6667, 0.6667, 0.3513], ["H", 0.8333, 0.0, 0.3513], ["H", 0.6667, 0.1667, 0.3513], ["H", 0.8333, 0.5, 0.3513], ["H", 0.0, 0.8333, 0.3513], ["H", 0.0, 0.3333, 0.3513], ["Si", 0.9982, 0.5006, 0.9987], ["Si", 0.1689, 0.8403, 0.9985], ["Si", 0.0007, 0.0076, 0.9992], ["Si", 0.1641, 0.3353, 0.0017], ["Si", 0.3367, 0.6725, 0.9968], ["Si", 0.3347, 0.1738, 0.9997], ["Si", 0.499, 0.5034, 0.9996], ["Si", 0.6674, 0.8326, 0.9993], ["Si", 0.5028, 0.0031, 0.0007], ["Si", 0.6648, 0.3402, 0.0001], ["Si", 0.8381, 0.6696, 0.9985], ["Si", 0.8376, 0.1683, 0.0034], ["C", 0.167, 0.6701, 0.0119], ["C", 0.3351, 0.0051, 0.0134], ["C", 0.1668, 0.1694, 0.0144], ["C", 0.3319, 0.5034, 0.0132], ["C", 0.5019, 0.8352, 0.0138], ["C", 0.4986, 0.3373, 0.0145], ["C", 0.6693, 0.6675, 0.0133], ["C", 0.8331, 0.9991, 0.0147], ["C", 0.6696, 0.1719, 0.0139], ["C", 0.8349, 0.5037, 0.0139], ["C", 0.0016, 0.8395, 0.0125], ["C", 0.0008, 0.338, 0.0154], ["Si", 0.1669, 0.6673, 0.0554], ["Si", 0.3333, 0.0006, 0.0562], ["Si", 0.1667, 0.1667, 0.0568], ["Si", 0.3331, 0.501, 0.0561], ["Si", 0.5, 0.8331, 0.0562], ["Si", 0.4996, 0.3341, 0.0566], ["Si", 0.6673, 0.6666, 0.0561], ["Si", 0.8331, 0.999, 0.0569], ["Si", 0.667, 0.1676, 0.0567], ["Si", 0.8338, 0.501, 0.0563], ["Si", 0.0002, 0.8345, 0.0559], ["Si", 0.0004, 0.335, 0.0573], ["C", 0.1667, 0.5, 0.0706], ["C", 0.3333, 0.8333, 0.0706], ["C", 0.1667, 1.0, 0.0706], ["C", 0.3333, 0.3333, 0.0706], ["C", 0.5, 0.6667, 0.0706], ["C", 0.5, 0.1667, 0.0706], ["C", 0.6667, 0.5, 0.0706], ["C", 0.8333, 0.8333, 0.0706], ["C", 0.6667, 1.0, 0.0706], ["C", 0.8333, 0.3333, 0.0706], ["C", 0.0, 0.6667, 0.0706], ["C", 0.0, 0.1667, 0.0706], ["Si", 0.1667, 0.5, 0.1132], ["Si", 0.3333, 0.8333, 0.1132], ["Si", 0.1667, 1.0, 0.1132], ["Si", 0.3333, 0.3333, 0.1132], ["Si", 0.5, 0.6667, 0.1132], ["Si", 0.5, 0.1667, 0.1132], ["Si", 0.6667, 0.5, 0.1132], ["Si", 0.8333, 0.8333, 0.1132], ["Si", 0.6667, 1.0, 0.1132], ["Si", 0.8333, 0.3333, 0.1132], ["Si", 0.0, 0.6667, 0.1132], ["Si", 0.0, 0.1667, 0.1132], ["C", 0.1667, 0.6667, 0.1273], ["C", 0.3333, 0.0, 0.1273], ["C", 0.1667, 0.1667, 0.1273], ["C", 0.3333, 0.5, 0.1273], ["C", 0.5, 0.8333, 0.1273], ["C", 0.5, 0.3333, 0.1273], ["C", 0.6667, 0.6667, 0.1273], ["C", 0.8333, 0.0, 0.1273], ["C", 0.6667, 0.1667, 0.1273], ["C", 0.8333, 0.5, 0.1273], ["C", 0.0, 0.8333, 0.1273], ["C", 0.0, 0.3333, 0.1273], ["Si", 0.1667, 0.6667, 0.1697], ["Si", 0.3333, 0.0, 0.1697], ["Si", 0.1667, 0.1667, 0.1697], ["Si", 0.3333, 0.5, 0.1697], ["Si", 0.5, 0.8333, 0.1697], ["Si", 0.5, 0.3333, 0.1697], ["Si", 0.6667, 0.6667, 0.1697], ["Si", 0.8333, 0.0, 0.1697], ["Si", 0.6667, 0.1667, 0.1697], ["Si", 0.8333, 0.5, 0.1697], ["Si", 0.0, 0.8333, 0.1697], ["Si", 0.0, 0.3333, 0.1697], ["C", 1.0, 0.5, 0.1838], ["C", 0.1667, 0.8333, 0.1838], ["C", 0.0, 0.0, 0.1838], ["C", 0.1667, 0.3333, 0.1838], ["C", 0.3333, 0.6667, 0.1838], ["C", 0.3333, 0.1667, 0.1838], ["C", 0.5, 0.5, 0.1838], ["C", 0.6667, 0.8333, 0.1838], ["C", 0.5, 1.0, 0.1838], ["C", 0.6667, 0.3333, 0.1838], ["C", 0.8333, 0.6667, 0.1838], ["C", 0.8333, 0.1667, 0.1838], ["Si", 1.0, 0.5, 0.2263], ["Si", 0.1667, 0.8333, 0.2263], ["Si", 0.0, 0.0, 0.2263], ["Si", 0.1667, 0.3333, 0.2263], ["Si", 0.3333, 0.6667, 0.2263], ["Si", 0.3333, 0.1667, 0.2263], ["Si", 0.5, 0.5, 0.2263], ["Si", 0.6667, 0.8333, 0.2263], ["Si", 0.5, 1.0, 0.2263], ["Si", 0.6667, 0.3333, 0.2263], ["Si", 0.8333, 0.6667, 0.2263], ["Si", 0.8333, 0.1667, 0.2263], ["C", 0.1667, 0.6667, 0.2405], ["C", 0.3333, 0.0, 0.2405], ["C", 0.1667, 0.1667, 0.2405], ["C", 0.3333, 0.5, 0.2405], ["C", 0.5, 0.8333, 0.2405], ["C", 0.5, 0.3333, 0.2405], ["C", 0.6667, 0.6667, 0.2405], ["C", 0.8333, 0.0, 0.2405], ["C", 0.6667, 0.1667, 0.2405], ["C", 0.8333, 0.5, 0.2405], ["C", 0.0, 0.8333, 0.2405], ["C", 0.0, 0.3333, 0.2405], ["H", 0.1667, 0.6667, 0.2645], ["H", 0.3333, 0.0, 0.2645], ["H", 0.1667, 0.1667, 0.2645], ["H", 0.3333, 0.5, 0.2645], ["H", 0.5, 0.8333, 0.2645], ["H", 0.5, 0.3333, 0.2645], ["H", 0.6667, 0.6667, 0.2645], ["H", 0.8333, 0.0, 0.2645], ["H", 0.6667, 0.1667, 0.2645], ["H", 0.8333, 0.5, 0.2645], ["H", 0.0, 0.8333, 0.2645], ["H", 0.0, 0.3333, 0.2645], ["O", 0.3247, 0.4913, 0.7831], ["O", 0.1964, 0.0533, 0.9017], ["B", 0.4328, 0.9694, 0.8259], ["Y", 0.3505, 0.4922, 0.6822], ["O", 0.6305, 0.4969, 0.7859], ["B", 0.2904, 0.7214, 0.8938], ["O", 0.3328, 0.1842, 0.9627], ["Y", 0.5396, 0.2778, 0.8016], ["O", 0.7384, 0.3642, 0.8285], ["O", 0.037, 0.9672, 0.7949], ["O", 0.9509, 0.1186, 0.8123], ["Y", 0.1967, 0.5962, 0.7598], ["O", 0.7092, 0.2331, 0.7707], ["O", 0.9921, 0.4599, 0.6534], ["O", 0.9745, 0.2807, 0.6948], ["O", 0.9846, 0.488, 0.9616], ["O", 0.9954, 0.0056, 0.6538], ["O", 0.3585, 0.0326, 0.7058], ["O", 0.7183, 0.6452, 0.858], ["Y", 0.8169, 0.6614, 0.8067], ["O", 0.6084, 0.7423, 0.7462], ["O", 0.9657, 0.7252, 0.8495], ["O", 0.8913, 0.7237, 0.9004], ["O", 0.4422, 0.0326, 0.7984], ["O", 0.3043, 0.2506, 0.818], ["B", 0.991, 0.3163, 0.6646], ["O", 0.4182, 0.7307, 0.8861], ["B", 0.3719, 0.5936, 0.806], ["Y", 0.4538, 0.4318, 0.8598], ["Y", 0.2304, 0.07, 0.8516], ["O", 0.1365, 0.3107, 0.9645], ["O", 0.0254, 0.6642, 0.7883], ["O", 0.1569, 0.8232, 0.6552], ["B", 0.5075, 0.748, 0.7272], ["O", 0.8291, 0.7519, 0.7543], ["O", 0.6191, 0.6373, 0.6941], ["O", 0.7097, 0.8501, 0.9016], ["Y", 0.1563, 0.032, 0.6865], ["Y", 0.6133, 0.8123, 0.8544], ["O", 0.4665, 0.225, 0.8571], ["O", 0.029, 0.355, 0.7672], ["Y", 0.0907, 0.8544, 0.7562], ["Y", 0.7638, 0.2638, 0.9382], ["O", 0.8516, 0.3752, 0.8974], ["B", 0.7658, 0.8257, 0.7415], ["B", 0.9327, 0.113, 0.8446], ["O", 0.7534, 0.4555, 0.7137], ["O", 0.2556, 0.3677, 0.8845], ["Y", 0.3533, 0.0346, 0.9316], ["Y", 0.1699, 0.2559, 0.7827], ["Y", 0.0515, 0.3721, 0.8805], ["Y", 0.5417, 0.2211, 0.6839], ["Y", 0.1342, 0.67, 0.8329], ["Y", 0.9607, 0.9788, 0.9097], ["Y", 0.324, 0.3486, 0.9307], ["Y", 0.2908, 0.8031, 0.6954], ["B", 0.3492, 0.2319, 0.734], ["O", 0.7913, 0.8631, 0.8148], ["Y", 0.6606, 0.2123, 0.868], ["O", 0.3383, 0.1768, 0.6535], ["B", 0.8561, 0.6944, 0.8696], ["O", 0.372, 0.6261, 0.7228], ["O", 0.5256, 0.0163, 0.6551], ["O", 0.6707, 0.8251, 0.9624], ["O", 0.0537, 0.825, 0.7086], ["O", 0.493, 0.5058, 0.963], ["O", 0.9931, 0.1941, 0.9214], ["O", 0.1682, 0.8516, 0.9615], ["O", 0.9995, 0.058, 0.861], ["O", 0.4619, 0.2439, 0.7512], ["O", 0.2837, 0.8296, 0.7477], ["B", 0.6555, 0.6628, 0.6638], ["O", 0.5096, 0.0095, 0.9641], ["O", 0.6845, 0.3549, 0.6507], ["O", 0.5298, 0.8738, 0.7146], ["O", 0.3313, 0.6629, 0.6559], ["O", 0.668, 0.805, 0.6526], ["O", 0.6743, 0.1546, 0.7105], ["O", 0.8281, 0.9482, 0.7256], ["O", 0.8528, 0.1696, 0.8548], ["O", 0.5227, 0.532, 0.649], ["O", 0.5554, 0.9842, 0.8402], ["O", 0.5788, 0.0933, 0.9105], ["Y", 0.6769, 0.6438, 0.9308], ["O", 0.7916, 0.6638, 0.6524], ["Y", 0.5276, 0.8593, 0.9309], ["Y", 0.8744, 0.2966, 0.8062], ["O", 0.1402, 0.3395, 0.6526], ["O", 0.152, 0.6152, 0.8857], ["O", 0.0732, 0.5758, 0.7165], ["O", 0.8667, 0.1711, 0.9665], ["O", 0.3907, 0.3316, 0.7103], ["Y", 0.7448, 0.0199, 0.6872], ["B", 0.0007, 0.1839, 0.9531], ["B", 0.9215, 0.9704, 0.8061], ["O", 0.5262, 0.4568, 0.906], ["O", 0.8532, 0.6727, 0.9613], ["O", 0.3184, 0.688, 0.8048], ["O", 0.8642, 0.1909, 0.6495], ["O", 0.2903, 0.8197, 0.9136], ["O", 0.6577, 0.3458, 0.9639], ["Y", 0.9324, 0.6125, 0.6855], ["O", 0.466, 0.6071, 0.8287], ["Y", 0.5051, 0.0414, 0.7479], ["O", 0.2049, 0.1418, 0.7411], ["Y", 0.8692, 0.3396, 0.7308], ["Y", 0.6177, 0.5189, 0.7378], ["Y", 0.0414, 0.6666, 0.9305], ["O", 0.0637, 0.4403, 0.8339], ["O", 0.2992, 0.9076, 0.8408], ["O", 0.3519, 0.6838, 0.9606], ["O", 0.0003, 0.0429, 0.9617]]}, "structure_after_r2scan": {"lattice_angstrom": [[9.228, 5.328, 0.0], [-9.228, 5.328, 0.0], [0.0, 0.0, 44.502]], "sites_fractional": [["Si", 0.9989, 0.493, 0.6163], ["Si", 0.1657, 0.8319, 0.6178], ["Si", 0.9974, 0.9999, 0.6174], ["Si", 0.1613, 0.331, 0.6149], ["Si", 0.3322, 0.6661, 0.6187], ["Si", 0.3342, 0.1677, 0.6167], ["Si", 0.5021, 0.5014, 0.6126], ["Si", 0.6646, 0.8279, 0.6154], ["Si", 0.5052, 0.0028, 0.6182], ["Si", 0.6707, 0.3374, 0.6153], ["Si", 0.8273, 0.6671, 0.6152], ["Si", 0.8351, 0.1689, 0.6134], ["C", 0.1657, 0.6646, 0.6037], ["C", 0.3343, 0.9993, 0.6035], ["C", 0.1657, 0.166, 0.6025], ["C", 0.3311, 0.4991, 0.6026], ["C", 0.4988, 0.8322, 0.6034], ["C", 0.5004, 0.333, 0.6015], ["C", 0.6661, 0.6669, 0.5993], ["C", 0.8305, 0.9977, 0.6022], ["C", 0.6675, 0.1682, 0.6015], ["C", 0.8373, 0.5041, 0.6021], ["C", 0.9989, 0.8332, 0.6031], ["C", 1.0, 0.333, 0.5997], ["Si", 0.1665, 0.6663, 0.5602], ["Si", 0.3336, 0.9996, 0.5603], ["Si", 0.1664, 0.1663, 0.5597], ["Si", 0.3324, 0.4999, 0.5595], ["Si", 0.4993, 0.8331, 0.5601], ["Si", 0.4997, 0.3326, 0.5591], ["Si", 0.667, 0.6671, 0.5581], ["Si", 0.8326, 0.9991, 0.5594], ["Si", 0.6662, 0.1665, 0.5593], ["Si", 0.8347, 0.5012, 0.5594], ["Si", 0.0, 0.8333, 0.56], ["Si", 0.0001, 0.3336, 0.5583], ["C", 0.1667, 0.5, 0.5452], ["C", 0.3333, 0.8333, 0.5452], ["C", 0.1667, 1.0, 0.5452], ["C", 0.3333, 0.3333, 0.5452], ["C", 0.5, 0.6667, 0.5452], ["C", 0.5, 0.1667, 0.5452], ["C", 0.6667, 0.5, 0.5452], ["C", 0.8333, 0.8333, 0.5452], ["C", 0.6667, 1.0, 0.5452], ["C", 0.8333, 0.3333, 0.5452], ["C", 0.0, 0.6667, 0.5452], ["C", 0.0, 0.1667, 0.5452], ["Si", 0.1667, 0.5, 0.5026], ["Si", 0.3333, 0.8333, 0.5026], ["Si", 0.1667, 1.0, 0.5026], ["Si", 0.3333, 0.3333, 0.5026], ["Si", 0.5, 0.6667, 0.5026], ["Si", 0.5, 0.1667, 0.5026], ["Si", 0.6667, 0.5, 0.5026], ["Si", 0.8333, 0.8333, 0.5026], ["Si", 0.6667, 1.0, 0.5026], ["Si", 0.8333, 0.3333, 0.5026], ["Si", 0.0, 0.6667, 0.5026], ["Si", 0.0, 0.1667, 0.5026], ["C", 0.1667, 0.6667, 0.4885], ["C", 0.3333, 0.0, 0.4885], ["C", 0.1667, 0.1667, 0.4885], ["C", 0.3333, 0.5, 0.4885], ["C", 0.5, 0.8333, 0.4885], ["C", 0.5, 0.3333, 0.4885], ["C", 0.6667, 0.6667, 0.4885], ["C", 0.8333, 0.0, 0.4885], ["C", 0.6667, 0.1667, 0.4885], ["C", 0.8333, 0.5, 0.4885], ["C", 0.0, 0.8333, 0.4885], ["C", 0.0, 0.3333, 0.4885], ["Si", 0.1667, 0.6667, 0.4461], ["Si", 0.3333, 0.0, 0.4461], ["Si", 0.1667, 0.1667, 0.4461], ["Si", 0.3333, 0.5, 0.4461], ["Si", 0.5, 0.8333, 0.4461], ["Si", 0.5, 0.3333, 0.4461], ["Si", 0.6667, 0.6667, 0.4461], ["Si", 0.8333, 0.0, 0.4461], ["Si", 0.6667, 0.1667, 0.4461], ["Si", 0.8333, 0.5, 0.4461], ["Si", 0.0, 0.8333, 0.4461], ["Si", 0.0, 0.3333, 0.4461], ["C", 1.0, 0.5, 0.432], ["C", 0.1667, 0.8333, 0.432], ["C", 0.0, 0.0, 0.432], ["C", 0.1667, 0.3333, 0.432], ["C", 0.3333, 0.6667, 0.432], ["C", 0.3333, 0.1667, 0.432], ["C", 0.5, 0.5, 0.432], ["C", 0.6667, 0.8333, 0.432], ["C", 0.5, 1.0, 0.432], ["C", 0.6667, 0.3333, 0.432], ["C", 0.8333, 0.6667, 0.432], ["C", 0.8333, 0.1667, 0.432], ["Si", 1.0, 0.5, 0.3895], ["Si", 0.1667, 0.8333, 0.3895], ["Si", 0.0, 0.0, 0.3895], ["Si", 0.1667, 0.3333, 0.3895], ["Si", 0.3333, 0.6667, 0.3895], ["Si", 0.3333, 0.1667, 0.3895], ["Si", 0.5, 0.5, 0.3895], ["Si", 0.6667, 0.8333, 0.3895], ["Si", 0.5, 1.0, 0.3895], ["Si", 0.6667, 0.3333, 0.3895], ["Si", 0.8333, 0.6667, 0.3895], ["Si", 0.8333, 0.1667, 0.3895], ["C", 0.1667, 0.6667, 0.3753], ["C", 0.3333, 0.0, 0.3753], ["C", 0.1667, 0.1667, 0.3753], ["C", 0.3333, 0.5, 0.3753], ["C", 0.5, 0.8333, 0.3753], ["C", 0.5, 0.3333, 0.3753], ["C", 0.6667, 0.6667, 0.3753], ["C", 0.8333, 0.0, 0.3753], ["C", 0.6667, 0.1667, 0.3753], ["C", 0.8333, 0.5, 0.3753], ["C", 0.0, 0.8333, 0.3753], ["C", 0.0, 0.3333, 0.3753], ["H", 0.1667, 0.6667, 0.3513], ["H", 0.3333, 0.0, 0.3513], ["H", 0.1667, 0.1667, 0.3513], ["H", 0.3333, 0.5, 0.3513], ["H", 0.5, 0.8333, 0.3513], ["H", 0.5, 0.3333, 0.3513], ["H", 0.6667, 0.6667, 0.3513], ["H", 0.8333, 0.0, 0.3513], ["H", 0.6667, 0.1667, 0.3513], ["H", 0.8333, 0.5, 0.3513], ["H", 0.0, 0.8333, 0.3513], ["H", 0.0, 0.3333, 0.3513], ["Si", 0.9975, 0.4983, 0.999], ["Si", 0.1677, 0.837, 0.9988], ["Si", 0.0002, 0.0051, 0.9995], ["Si", 0.1638, 0.3328, 0.0016], ["Si", 0.3357, 0.6701, 0.9972], ["Si", 0.334, 0.1705, 0.9999], ["Si", 0.4971, 0.4999, 0.9995], ["Si", 0.6667, 0.8302, 0.9993], ["Si", 0.5029, 0.0009, 0.0008], ["Si", 0.6645, 0.3385, 0.0], ["Si", 0.8373, 0.6676, 0.9987], ["Si", 0.8374, 0.1663, 0.0034], ["C", 0.1664, 0.6679, 0.0121], ["C", 0.3347, 0.0023, 0.0134], ["C", 0.1667, 0.1674, 0.0145], ["C", 0.3312, 0.5013, 0.0131], ["C", 0.5015, 0.8334, 0.0138], ["C", 0.4982, 0.335, 0.0145], ["C", 0.668, 0.6649, 0.0131], ["C", 0.8323, 0.9971, 0.0147], ["C", 0.6696, 0.1703, 0.0137], ["C", 0.8343, 0.5019, 0.014], ["C", 0.001, 0.8375, 0.0126], ["C", 0.0007, 0.3358, 0.0153], ["Si", 0.1667, 0.6668, 0.0555], ["Si", 0.3332, 0.0001, 0.0562], ["Si", 0.1667, 0.1664, 0.0567], ["Si", 0.3328, 0.5004, 0.0561], ["Si", 0.5, 0.8328, 0.0562], ["Si", 0.4996, 0.3338, 0.0566], ["Si", 0.667, 0.6659, 0.056], ["Si", 0.8328, 0.9985, 0.0569], ["Si", 0.6672, 0.1675, 0.0566], ["Si", 0.8335, 0.5005, 0.0563], ["Si", 1.0, 0.8342, 0.0559], ["Si", 0.0004, 0.3346, 0.0572], ["C", 0.1667, 0.5, 0.0706], ["C", 0.3333, 0.8333, 0.0706], ["C", 0.1667, 1.0, 0.0706], ["C", 0.3333, 0.3333, 0.0706], ["C", 0.5, 0.6667, 0.0706], ["C", 0.5, 0.1667, 0.0706], ["C", 0.6667, 0.5, 0.0706], ["C", 0.8333, 0.8333, 0.0706], ["C", 0.6667, 1.0, 0.0706], ["C", 0.8333, 0.3333, 0.0706], ["C", 0.0, 0.6667, 0.0706], ["C", 0.0, 0.1667, 0.0706], ["Si", 0.1667, 0.5, 0.1132], ["Si", 0.3333, 0.8333, 0.1132], ["Si", 0.1667, 1.0, 0.1132], ["Si", 0.3333, 0.3333, 0.1132], ["Si", 0.5, 0.6667, 0.1132], ["Si", 0.5, 0.1667, 0.1132], ["Si", 0.6667, 0.5, 0.1132], ["Si", 0.8333, 0.8333, 0.1132], ["Si", 0.6667, 1.0, 0.1132], ["Si", 0.8333, 0.3333, 0.1132], ["Si", 0.0, 0.6667, 0.1132], ["Si", 0.0, 0.1667, 0.1132], ["C", 0.1667, 0.6667, 0.1273], ["C", 0.3333, 0.0, 0.1273], ["C", 0.1667, 0.1667, 0.1273], ["C", 0.3333, 0.5, 0.1273], ["C", 0.5, 0.8333, 0.1273], ["C", 0.5, 0.3333, 0.1273], ["C", 0.6667, 0.6667, 0.1273], ["C", 0.8333, 0.0, 0.1273], ["C", 0.6667, 0.1667, 0.1273], ["C", 0.8333, 0.5, 0.1273], ["C", 0.0, 0.8333, 0.1273], ["C", 0.0, 0.3333, 0.1273], ["Si", 0.1667, 0.6667, 0.1697], ["Si", 0.3333, 0.0, 0.1697], ["Si", 0.1667, 0.1667, 0.1697], ["Si", 0.3333, 0.5, 0.1697], ["Si", 0.5, 0.8333, 0.1697], ["Si", 0.5, 0.3333, 0.1697], ["Si", 0.6667, 0.6667, 0.1697], ["Si", 0.8333, 0.0, 0.1697], ["Si", 0.6667, 0.1667, 0.1697], ["Si", 0.8333, 0.5, 0.1697], ["Si", 0.0, 0.8333, 0.1697], ["Si", 0.0, 0.3333, 0.1697], ["C", 1.0, 0.5, 0.1838], ["C", 0.1667, 0.8333, 0.1838], ["C", 0.0, 0.0, 0.1838], ["C", 0.1667, 0.3333, 0.1838], ["C", 0.3333, 0.6667, 0.1838], ["C", 0.3333, 0.1667, 0.1838], ["C", 0.5, 0.5, 0.1838], ["C", 0.6667, 0.8333, 0.1838], ["C", 0.5, 1.0, 0.1838], ["C", 0.6667, 0.3333, 0.1838], ["C", 0.8333, 0.6667, 0.1838], ["C", 0.8333, 0.1667, 0.1838], ["Si", 1.0, 0.5, 0.2263], ["Si", 0.1667, 0.8333, 0.2263], ["Si", 0.0, 0.0, 0.2263], ["Si", 0.1667, 0.3333, 0.2263], ["Si", 0.3333, 0.6667, 0.2263], ["Si", 0.3333, 0.1667, 0.2263], ["Si", 0.5, 0.5, 0.2263], ["Si", 0.6667, 0.8333, 0.2263], ["Si", 0.5, 1.0, 0.2263], ["Si", 0.6667, 0.3333, 0.2263], ["Si", 0.8333, 0.6667, 0.2263], ["Si", 0.8333, 0.1667, 0.2263], ["C", 0.1667, 0.6667, 0.2405], ["C", 0.3333, 0.0, 0.2405], ["C", 0.1667, 0.1667, 0.2405], ["C", 0.3333, 0.5, 0.2405], ["C", 0.5, 0.8333, 0.2405], ["C", 0.5, 0.3333, 0.2405], ["C", 0.6667, 0.6667, 0.2405], ["C", 0.8333, 0.0, 0.2405], ["C", 0.6667, 0.1667, 0.2405], ["C", 0.8333, 0.5, 0.2405], ["C", 0.0, 0.8333, 0.2405], ["C", 0.0, 0.3333, 0.2405], ["H", 0.1667, 0.6667, 0.2645], ["H", 0.3333, 0.0, 0.2645], ["H", 0.1667, 0.1667, 0.2645], ["H", 0.3333, 0.5, 0.2645], ["H", 0.5, 0.8333, 0.2645], ["H", 0.5, 0.3333, 0.2645], ["H", 0.6667, 0.6667, 0.2645], ["H", 0.8333, 0.0, 0.2645], ["H", 0.6667, 0.1667, 0.2645], ["H", 0.8333, 0.5, 0.2645], ["H", 0.0, 0.8333, 0.2645], ["H", 0.0, 0.3333, 0.2645], ["O", 0.3208, 0.4802, 0.7835], ["O", 0.1959, 0.0503, 0.9026], ["B", 0.4263, 0.9569, 0.8257], ["Y", 0.3457, 0.4837, 0.6814], ["O", 0.6261, 0.4848, 0.786], ["B", 0.2863, 0.7113, 0.894], ["O", 0.3312, 0.1769, 0.9628], ["Y", 0.5366, 0.265, 0.8013], ["O", 0.7351, 0.3507, 0.8283], ["O", 0.0296, 0.9519, 0.7939], ["O", 0.951, 0.1072, 0.8128], ["Y", 0.1912, 0.5853, 0.7599], ["O", 0.7036, 0.219, 0.771], ["O", 0.9911, 0.4583, 0.6536], ["O", 0.9777, 0.2821, 0.6951], ["O", 0.984, 0.4852, 0.9619], ["O", 0.9944, 0.0026, 0.6539], ["O", 0.3562, 0.0235, 0.7058], ["O", 0.7126, 0.6347, 0.858], ["Y", 0.8129, 0.6516, 0.8062], ["O", 0.6012, 0.731, 0.7461], ["O", 0.9587, 0.7109, 0.8494], ["O", 0.8858, 0.7126, 0.9003], ["O", 0.4358, 0.0187, 0.7981], ["O", 0.2979, 0.2373, 0.8179], ["B", 0.9903, 0.3133, 0.6648], ["O", 0.4146, 0.7203, 0.8867], ["B", 0.3673, 0.5831, 0.8062], ["Y", 0.451, 0.4225, 0.8598], ["Y", 0.2289, 0.0621, 0.8523], ["O", 0.1365, 0.3065, 0.9643], ["O", 0.0203, 0.6524, 0.7881], ["O", 0.1603, 0.8267, 0.6549], ["B", 0.5013, 0.7354, 0.7265], ["O", 0.8223, 0.74, 0.7536], ["O", 0.6224, 0.6337, 0.6944], ["O", 0.7062, 0.8405, 0.9015], ["Y", 0.1545, 0.0212, 0.6854], ["Y", 0.6088, 0.8027, 0.8548], ["O", 0.4645, 0.2165, 0.8568], ["O", 0.0243, 0.3432, 0.7674], ["Y", 0.0845, 0.8411, 0.7552], ["Y", 0.7564, 0.2534, 0.9384], ["O", 0.8457, 0.3605, 0.8972], ["B", 0.7583, 0.8139, 0.7411], ["B", 0.9298, 0.0992, 0.845], ["O", 0.7437, 0.4417, 0.7142], ["O", 0.2515, 0.3557, 0.8841], ["Y", 0.3502, 0.0255, 0.9322], ["Y", 0.1673, 0.2448, 0.7823], ["Y", 0.0474, 0.3609, 0.8805], ["Y", 0.5411, 0.2121, 0.6835], ["Y", 0.1279, 0.6578, 0.8329], ["Y", 0.9578, 0.9696, 0.9106], ["Y", 0.3189, 0.3358, 0.9305], ["Y", 0.2824, 0.7924, 0.6949], ["B", 0.3447, 0.2211, 0.7338], ["O", 0.7874, 0.8533, 0.8149], ["Y", 0.6571, 0.2007, 0.8679], ["O", 0.3379, 0.1738, 0.6536], ["B", 0.8501, 0.6823, 0.8696], ["O", 0.3657, 0.6129, 0.7225], ["O", 0.5273, 0.0146, 0.6547], ["O", 0.669, 0.8201, 0.9625], ["O", 0.0501, 0.813, 0.7077], ["O", 0.4876, 0.498, 0.9628], ["O", 0.9928, 0.1868, 0.9213], ["O", 0.1673, 0.8458, 0.9617], ["O", 0.9952, 0.0431, 0.8615], ["O", 0.4564, 0.2322, 0.7512], ["O", 0.2789, 0.8177, 0.7473], ["B", 0.655, 0.6594, 0.6639], ["O", 0.512, 0.0073, 0.9641], ["O", 0.6839, 0.353, 0.6512], ["O", 0.5228, 0.8604, 0.7137], ["O", 0.3287, 0.6583, 0.656], ["O", 0.6661, 0.8013, 0.6527], ["O", 0.6712, 0.1437, 0.7105], ["O", 0.8201, 0.9375, 0.7255], ["O", 0.8493, 0.1553, 0.8551], ["O", 0.522, 0.5296, 0.6494], ["O", 0.549, 0.9721, 0.8402], ["O", 0.5727, 0.0827, 0.9103], ["Y", 0.6724, 0.6335, 0.9315], ["O", 0.7915, 0.6617, 0.6524], ["Y", 0.5249, 0.852, 0.9312], ["Y", 0.8698, 0.2817, 0.8061], ["O", 0.1385, 0.3363, 0.6525], ["O", 0.1482, 0.6035, 0.8861], ["O", 0.0613, 0.5654, 0.7178], ["O", 0.8663, 0.168, 0.9663], ["O", 0.3866, 0.3246, 0.7109], ["Y", 0.7382, 0.0084, 0.6864], ["B", 1.0, 0.1787, 0.9531], ["B", 0.918, 0.9588, 0.806], ["O", 0.5225, 0.4474, 0.9058], ["O", 0.8526, 0.6706, 0.9614], ["O", 0.313, 0.6767, 0.8051], ["O", 0.863, 0.1881, 0.65], ["O", 0.286, 0.8108, 0.9134], ["O", 0.6579, 0.3437, 0.9637], ["Y", 0.9196, 0.5976, 0.6855], ["O", 0.462, 0.5973, 0.8289], ["Y", 0.4995, 0.0301, 0.7475], ["O", 0.2005, 0.1289, 0.7404], ["Y", 0.8643, 0.3288, 0.7311], ["Y", 0.6084, 0.5066, 0.7378], ["Y", 0.0391, 0.661, 0.9312], ["O", 0.0585, 0.4284, 0.834], ["O", 0.2929, 0.8968, 0.8409], ["O", 0.3498, 0.6811, 0.9609], ["O", 0.9992, 0.0385, 0.9619]]}, "definitions": "The barrier for holes is the channel's valence edge less the insulator's, and that for electrons is the insulator's conduction edge less the channel's. By our own rule, the glass's valence edge passes over one filled level for every 20 anions, which in oxides usually puts it 0.2 to 0.7 eV under the highest, and with nitrogen can put it further. Its conduction edge passes over up to as many empty levels that are spread over fewer than ten atoms.", "run_times": ["r²SCAN and HSE06 on the channel's crystal (8 atoms): 8 s on 16 vCPUs (Intel Xeon).", "melt, quench and vibrations of the glass with PET-MAD, 6 runs (100 atoms): 1,463 to 1,581 s each on 4 vCPUs (AMD EPYC).", "r²SCAN relaxation of the glass in the DFT code, 6 runs (100 atoms): 143 to 268 s each on 16 vCPUs (AMD EPYC).", "levels of the glass in the DFT code, once with HSE06 and twice with dielectric-dependent PBE0, 6 runs (100 atoms): 179 to 656 s each on 16 vCPUs (AMD EPYC, Intel Xeon).", "melt and quench of the insulator on the channel with PET-MAD, 10 runs (280 atoms): 1,084 to 1,749 s each on 16 vCPUs (AMD EPYC, Intel Xeon).", "r²SCAN relaxation of the stack in the DFT code, 10 runs (376 atoms): 214 to 684 s each on 16 vCPUs (AMD EPYC, Intel Xeon)."]}